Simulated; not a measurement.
{"formula": "K2LiAlP2", "space_group": "Ibam", "property": "Seebeck coefficient against doping and temperature", "of": {"carriers": "holes"}, "method": {"name": "Boltzmann equation at a constant relaxation time, on HSE06's bands with spin–orbit coupling, as our own script fitted them to its levels and r²SCAN's", "program": "The DFT code and BoltzTraP2 26.3.1", "known_error": "In our only tests with gaps over 1 eV in r²SCAN, on three oxides and TiCoSb, whose gaps reach 2.2 eV, it fell short of all 14 measured coefficients, typically by a third."}, "notes": ["BoltzTraP2 interpolated the bands from 252 k-points that symmetry leaves distinct, and misses further points near the edges by about 2 meV.", "Each mass is that of one parabolic band with as many holes and the same conductivity or Seebeck coefficient.", "While one sign of carrier conducts, the coefficient depends on how the relaxation time changes with energy, and not on its length. The second set of values has scattering in proportion to the density of states, which in doped crystals missed measurements by more, nearly always falling short, and sometimes had the wrong sign.", "The highest power factor is sought among the dopings of 10¹⁷ to 10²¹ per cm³ that give the coefficient the carriers' own sign, and leave the Fermi level within 0.5 eV of the gap.", "Doping only moves the Fermi level in the static crystal's bands, which is crude at 10²¹ per cm³. Phonon drag and polarons are left out, and whether the crystal can be so doped or so heated isn't calculated.", "The remaining notes are on the crystal's structure and ground state.", "The gap in r²SCAN is typically 20 to 30% too narrow, by our tests."], "caution": "Some of these results are doubtful; see the notes after them.", "structure": {"cell": {"a": 6.145, "b": 14.741, "c": 6.092}, "sites": [["K", "8j", 0.2265, 0.1741, 0], ["Li", "4a", 0, 0, 0.25], ["Al", "4b", 0.5, 0, 0.25], ["P", "8j", 0.2207, 0.4114, 0]], "relaxed_in": "r²SCAN", "starting_structure": "a calculated one from the Materials Project"}, "values": {"net_doping_per_cm3": [1e+18, 1e+19, 1e+20, 1e+21], "seebeck_coefficient_microvolt_per_K": {"300 K": [614, 416, 218, 52], "600 K": [682, 483, 286, 109], "900 K": [730, 532, 334, 151]}, "seebeck_coefficient_with_scattering_by_density_of_states_microvolt_per_K": {"300 K": [609, 411, 216, 17], "600 K": [659, 460, 261, 48], "900 K": [686, 487, 288, 85]}, "seebeck_coefficient_by_axis_microvolt_per_K": {"a": {"300 K": [624, 426, 228, 53], "600 K": [688, 490, 291, 103], "900 K": [731, 532, 334, 146]}, "b": {"300 K": [601, 403, 212, 87], "600 K": [712, 514, 320, 164], "900 K": [780, 582, 385, 202]}, "c": {"300 K": [607, 409, 211, 50], "600 K": [675, 477, 280, 112], "900 K": [727, 529, 332, 152]}}, "conductivity_over_relaxation_time_1e18_per_ohm_m_s": {"300 K": [0.017, 0.17, 1.8, 18], "600 K": [0.017, 0.17, 1.7, 16], "900 K": [0.016, 0.16, 1.5, 14]}, "conductivity_over_relaxation_time_by_axis_1e18_per_ohm_m_s": {"a": {"300 K": [0.022, 0.22, 2.2, 27], "600 K": [0.023, 0.24, 2.4, 23], "900 K": [0.021, 0.21, 2.1, 19]}, "b": {"300 K": [0.0011, 0.011, 0.1, 1.2], "600 K": [0.0011, 0.011, 0.11, 1.4], "900 K": [0.0012, 0.012, 0.12, 1.3]}, "c": {"300 K": [0.029, 0.29, 2.9, 26], "600 K": [0.027, 0.27, 2.7, 24], "900 K": [0.024, 0.24, 2.4, 21]}}, "fermi_level_below_the_valence_band_top_eV": {"300 K": [-0.13, -0.07, 0.0, 0.16], "600 K": [-0.3, -0.18, -0.05, 0.13], "900 K": [-0.49, -0.31, -0.13, 0.09]}, "conductivity_mass_in_electron_masses": {"300 K": [1.6, 1.6, 1.6, 1.5], "600 K": [1.6, 1.6, 1.6, 1.7], "900 K": [1.8, 1.8, 1.8, 2.0]}, "seebeck_mass_in_electron_masses": {"300 K": [2.5, 2.5, 2.4, 1.8], "600 K": [2.1, 2.1, 2.1, 2.0], "900 K": [2.1, 2.1, 2.1, 2.1]}, "highest_power_factor_over_relaxation_time_1e10_W_per_m_K2_s": {"300 K": 9.0, "600 K": 20, "900 K": 31}, "doping_at_that_power_factor_per_cm3": {"300 K": 2e+20, "600 K": 5e+20, "900 K": 9e+20}, "seebeck_coefficient_at_that_power_factor_microvolt_per_K": {"300 K": 163, "600 K": 151, "900 K": 162}, "gap_of_these_bands_eV": 2.64}, "ground_state": {"method": "r²SCAN", "program": "dft", "energy_above_hull_meV_per_atom": 0, "magnetic_order": "none"}, "notes_on_the_results": {"notes": ["The bands are r²SCAN's, corrected by a fit to HSE06's own levels at 42 k-points. Near the edges the fit misses a point that is left out of it by about 6 meV, on average.", "The bands have a gap of 2.64 eV, against a gap of 2.29 eV in r²SCAN with spin–orbit coupling.", "Within 0.3 eV of their top, the valence bands have maxima at the zone-boundary point k = (0.5, 0.5, 0) (one valley), at the zone-boundary point k = (0, 1, 0) (one valley, 0.20 eV lower), at a point near k = (0, 0.01, 0.38) (2 valleys, 0.20 eV lower) and at the zone-boundary point k = (0, 1, 0) (one valley, 0.23 eV lower). Here k is in the reciprocal axes of the conventional cell. Valleys with a barrier of under 15 meV between them count as one.", "The values without an axis are for grains of all orientations side by side. It can conduct under 5% as well along b as it does at best, so the coefficient there is of little use."]}, "run_times": {"this_property": ["r²SCAN+SOC single point with band energies, 7 runs (12 atoms, 32 k-points): from 7 s (bands at 8 k-points) to 24 s (bands at 91 k-points) on 16 vCPUs (AMD EPYC), summing to 99 s.", "Gaussian-process model of a hybrid's correction to the bands, 3 runs: 1 to 2 s each on 4 vCPUs (AMD EPYC), summing to 5 s.", "HSE06+SOC single point with band energies, 2 runs (12 atoms, 3×3×3 k-mesh, light settings): 66 s (bands at 15 k-points) and 83 s (bands at 19 k-points) on 16 vCPUs (AMD EPYC).", "BoltzTraP2, band interpolation and Boltzmann transport (12 atoms, 11 bands, 252 irreducible k-points): 5 s on 4 vCPUs (AMD EPYC).", "BoltzTraP2, band interpolation and search for valleys (12 atoms, 11 bands, 252 irreducible k-points): 3 s on 4 vCPUs (AMD EPYC).", "Together these used 67 vCPU-minutes."]}}